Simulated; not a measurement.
{"series": "exchange with a surface group, as the site's atoms change (reaction: SiH₂Cl₂(g) + H* → SiHCl₂* + H₂(g); crystal: Ge; face: (001)-2×1; cover of the other sites: H)", "what_changes": "the site's atoms", "about": "These values are gathered from the members' own records, and the series may have further members that aren't given here. A pair of members is compared in the methods that have both. The methods disagree on it if two put it in opposite orders, each by more than any stated margin, and it's otherwise too close to tell if one is within that margin. Signs are counted likewise. A percentage is null where the mean size is within the margin. Agreement between methods doesn't show that they're right.", "quantities": [{"quantity": "the barrier from the lowest earlier minimum on the surface to the saddle, in eV", "methods_and_checks": ["Plane-wave PAW DFT on slabs in the DFT code, with no zero-point terms. A learned potential proposed the structures, r²SCAN+rVV10 converged them, and any other method is a single point on those. This sort of step hasn't been checked against measurements. Where 17 of our saddles' energies from the gas were set against experiments, mostly for small molecules on silicon and metals, r²SCAN+rVV10 was off by 0.38 eV on average (70% of their mean size), and too low in 16. On the same structures the error was 0.30 eV (55%) in rev-vdW-DF2, 0.28 eV (51%) in RPBE. RPBE has no dispersion term, so can put a state that dispersion binds, as it does a large adsorbed molecule, far too high. The methods' agreement is therefore also counted without it. A value “on a cluster” is a hybrid's on the slab, corrected to the named method on a cluster that is cut from it, and so isn't independent of that hybrid's."], "members": [{"member": "at a surface Ge atom", "note": "Its own record lists a doubt.", "r²SCAN+rVV10": 2.12, "CCSD(T) on a cluster": 2.51, "HSE06-D3(BJ)": 2.13, "rev-vdW-DF2": 2.03, "RPBE": 2.23, "ωB97M-V": 2.5}, {"member": "at a surface Sn atom next to Ge", "note": "Its own record lists a doubt.", "r²SCAN+rVV10": 2.07, "CCSD(T) on a cluster": 2.48, "HSE06-D3(BJ)": 2.11, "rev-vdW-DF2": 1.98, "RPBE": 2.07, "ωB97M-V": 2.49}], "agreement": {"margin": 0.03, "all methods but CCSD(T) on a cluster and RPBE": {"on_each_member's_sign": {"agree": 2, "disagree": 0}, "on_each_pair's_order": {"agree": 0, "disagree": 0, "too_close_to_tell": 1}}, "all methods": {"on_each_member's_sign": {"agree": 2, "disagree": 0}, "on_each_pair's_order": {"agree": 0, "disagree": 0, "too_close_to_tell": 1}}, "HSE06-D3(BJ) against r²SCAN+rVV10": {"on_each_member's_sign": {"agree": 2, "disagree": 0}, "on_each_pair's_order": {"agree": 0, "disagree": 0, "too_close_to_tell": 1}, "mean_difference": 0.025, "mean_absolute_difference_as_percent_of_the_mean_size": 1.2, "mean_absolute_difference_in_changes_between_members_as_percent_of_their_mean_size": 60.0}, "rev-vdW-DF2 against r²SCAN+rVV10": {"on_each_member's_sign": {"agree": 2, "disagree": 0}, "on_each_pair's_order": {"agree": 1, "disagree": 0}, "mean_difference": -0.09, "mean_absolute_difference_as_percent_of_the_mean_size": 4.3, "mean_absolute_difference_in_changes_between_members_as_percent_of_their_mean_size": 0.0}, "ωB97M-V against r²SCAN+rVV10": {"on_each_member's_sign": {"agree": 2, "disagree": 0}, "on_each_pair's_order": {"agree": 0, "disagree": 0, "too_close_to_tell": 1}, "mean_difference": 0.4, "mean_absolute_difference_as_percent_of_the_mean_size": 19.1, "mean_absolute_difference_in_changes_between_members_as_percent_of_their_mean_size": 80.0}, "CCSD(T) on a cluster against r²SCAN+rVV10": {"on_each_member's_sign": {"agree": 2, "disagree": 0}, "on_each_pair's_order": {"agree": 0, "disagree": 0, "too_close_to_tell": 1}, "mean_difference": 0.4, "mean_absolute_difference_as_percent_of_the_mean_size": 19.1, "mean_absolute_difference_in_changes_between_members_as_percent_of_their_mean_size": 40.0}, "RPBE against r²SCAN+rVV10": {"on_each_member's_sign": {"agree": 2, "disagree": 0}, "on_each_pair's_order": {"agree": 1, "disagree": 0}, "mean_difference": 0.055, "mean_absolute_difference_as_percent_of_the_mean_size": 2.6, "mean_absolute_difference_in_changes_between_members_as_percent_of_their_mean_size": 220.0}}}, {"quantity": "the largest rise on the whole way from the reactants to the products, any desorption included, in eV", "methods_and_checks": ["Plane-wave PAW DFT on slabs in the DFT code, with no zero-point terms. A learned potential proposed the structures, r²SCAN+rVV10 converged them, and any other method is a single point on those. This sort of step hasn't been checked against measurements. Where 17 of our saddles' energies from the gas were set against experiments, mostly for small molecules on silicon and metals, r²SCAN+rVV10 was off by 0.38 eV on average (70% of their mean size), and too low in 16. On the same structures the error was 0.30 eV (55%) in rev-vdW-DF2, 0.28 eV (51%) in RPBE. RPBE has no dispersion term, so can put a state that dispersion binds, as it does a large adsorbed molecule, far too high. The methods' agreement is therefore also counted without it. A value “on a cluster” is a hybrid's on the slab, corrected to the named method on a cluster that is cut from it, and so isn't independent of that hybrid's."], "members": [{"member": "at a surface Ge atom", "note": "Its own record lists a doubt.", "r²SCAN+rVV10": 2.12, "CCSD(T) on a cluster": 2.51, "HSE06-D3(BJ)": 2.13, "rev-vdW-DF2": 2.03, "RPBE": 2.48, "ωB97M-V": 2.5}, {"member": "at a surface Sn atom next to Ge", "note": "Its own record lists a doubt.", "r²SCAN+rVV10": 2.07, "CCSD(T) on a cluster": 2.48, "HSE06-D3(BJ)": 2.11, "rev-vdW-DF2": 1.98, "RPBE": 2.32, "ωB97M-V": 2.49}], "agreement": {"margin": 0.03, "all methods but CCSD(T) on a cluster and RPBE": {"on_each_member's_sign": {"agree": 2, "disagree": 0}, "on_each_pair's_order": {"agree": 0, "disagree": 0, "too_close_to_tell": 1}}, "all methods": {"on_each_member's_sign": {"agree": 2, "disagree": 0}, "on_each_pair's_order": {"agree": 0, "disagree": 0, "too_close_to_tell": 1}}, "HSE06-D3(BJ) against r²SCAN+rVV10": {"on_each_member's_sign": {"agree": 2, "disagree": 0}, "on_each_pair's_order": {"agree": 0, "disagree": 0, "too_close_to_tell": 1}, "mean_difference": 0.025, "mean_absolute_difference_as_percent_of_the_mean_size": 1.2, "mean_absolute_difference_in_changes_between_members_as_percent_of_their_mean_size": 60.0}, "rev-vdW-DF2 against r²SCAN+rVV10": {"on_each_member's_sign": {"agree": 2, "disagree": 0}, "on_each_pair's_order": {"agree": 1, "disagree": 0}, "mean_difference": -0.09, "mean_absolute_difference_as_percent_of_the_mean_size": 4.3, "mean_absolute_difference_in_changes_between_members_as_percent_of_their_mean_size": 0.0}, "ωB97M-V against r²SCAN+rVV10": {"on_each_member's_sign": {"agree": 2, "disagree": 0}, "on_each_pair's_order": {"agree": 0, "disagree": 0, "too_close_to_tell": 1}, "mean_difference": 0.4, "mean_absolute_difference_as_percent_of_the_mean_size": 19.1, "mean_absolute_difference_in_changes_between_members_as_percent_of_their_mean_size": 80.0}, "CCSD(T) on a cluster against r²SCAN+rVV10": {"on_each_member's_sign": {"agree": 2, "disagree": 0}, "on_each_pair's_order": {"agree": 0, "disagree": 0, "too_close_to_tell": 1}, "mean_difference": 0.4, "mean_absolute_difference_as_percent_of_the_mean_size": 19.1, "mean_absolute_difference_in_changes_between_members_as_percent_of_their_mean_size": 40.0}, "RPBE against r²SCAN+rVV10": {"on_each_member's_sign": {"agree": 2, "disagree": 0}, "on_each_pair's_order": {"agree": 1, "disagree": 0}, "mean_difference": 0.305, "mean_absolute_difference_as_percent_of_the_mean_size": 14.6, "mean_absolute_difference_in_changes_between_members_as_percent_of_their_mean_size": 220.0}}}, {"quantity": "the saddle's energy from the gas, in eV", "methods_and_checks": ["Plane-wave PAW DFT on slabs in the DFT code, with no zero-point terms. A learned potential proposed the structures, r²SCAN+rVV10 converged them, and any other method is a single point on those. This sort of step hasn't been checked against measurements. Where 17 of our saddles' energies from the gas were set against experiments, mostly for small molecules on silicon and metals, r²SCAN+rVV10 was off by 0.38 eV on average (70% of their mean size), and too low in 16. On the same structures the error was 0.30 eV (55%) in rev-vdW-DF2, 0.28 eV (51%) in RPBE. RPBE has no dispersion term, so can put a state that dispersion binds, as it does a large adsorbed molecule, far too high. The methods' agreement is therefore also counted without it. A value “on a cluster” is a hybrid's on the slab, corrected to the named method on a cluster that is cut from it, and so isn't independent of that hybrid's."], "members": [{"member": "at a surface Ge atom", "note": "Its own record lists a doubt.", "r²SCAN+rVV10": 1.85, "CCSD(T) on a cluster": 2.18, "HSE06-D3(BJ)": 1.74, "rev-vdW-DF2": 1.79, "RPBE": 2.48, "ωB97M-V": 2.15}, {"member": "at a surface Sn atom next to Ge", "note": "Its own record lists a doubt.", "r²SCAN+rVV10": 1.8, "CCSD(T) on a cluster": 2.15, "HSE06-D3(BJ)": 1.71, "rev-vdW-DF2": 1.74, "RPBE": 2.32, "ωB97M-V": 2.15}], "agreement": {"margin": 0.03, "all methods but CCSD(T) on a cluster and RPBE": {"on_each_member's_sign": {"agree": 2, "disagree": 0}, "on_each_pair's_order": {"agree": 0, "disagree": 0, "too_close_to_tell": 1}}, "all methods": {"on_each_member's_sign": {"agree": 2, "disagree": 0}, "on_each_pair's_order": {"agree": 0, "disagree": 0, "too_close_to_tell": 1}}, "HSE06-D3(BJ) against r²SCAN+rVV10": {"on_each_member's_sign": {"agree": 2, "disagree": 0}, "on_each_pair's_order": {"agree": 0, "disagree": 0, "too_close_to_tell": 1}, "mean_difference": -0.1, "mean_absolute_difference_as_percent_of_the_mean_size": 5.5, "mean_absolute_difference_in_changes_between_members_as_percent_of_their_mean_size": 40.0}, "rev-vdW-DF2 against r²SCAN+rVV10": {"on_each_member's_sign": {"agree": 2, "disagree": 0}, "on_each_pair's_order": {"agree": 1, "disagree": 0}, "mean_difference": -0.06, "mean_absolute_difference_as_percent_of_the_mean_size": 3.3, "mean_absolute_difference_in_changes_between_members_as_percent_of_their_mean_size": 0.0}, "ωB97M-V against r²SCAN+rVV10": {"on_each_member's_sign": {"agree": 2, "disagree": 0}, "on_each_pair's_order": {"agree": 0, "disagree": 0, "too_close_to_tell": 1}, "mean_difference": 0.325, "mean_absolute_difference_as_percent_of_the_mean_size": 17.8, "mean_absolute_difference_in_changes_between_members_as_percent_of_their_mean_size": 100.0}, "CCSD(T) on a cluster against r²SCAN+rVV10": {"on_each_member's_sign": {"agree": 2, "disagree": 0}, "on_each_pair's_order": {"agree": 0, "disagree": 0, "too_close_to_tell": 1}, "mean_difference": 0.34, "mean_absolute_difference_as_percent_of_the_mean_size": 18.6, "mean_absolute_difference_in_changes_between_members_as_percent_of_their_mean_size": 40.0}, "RPBE against r²SCAN+rVV10": {"on_each_member's_sign": {"agree": 2, "disagree": 0}, "on_each_pair's_order": {"agree": 1, "disagree": 0}, "mean_difference": 0.575, "mean_absolute_difference_as_percent_of_the_mean_size": 31.5, "mean_absolute_difference_in_changes_between_members_as_percent_of_their_mean_size": 220.0}}}, {"quantity": "the adsorption energy, in eV", "methods_and_checks": ["Plane-wave PAW DFT on slabs in the DFT code, with no zero-point terms. A learned potential proposed the structures, r²SCAN+rVV10 converged them, and any other method is a single point on those. This sort of step hasn't been checked against measurements. Where 17 of our saddles' energies from the gas were set against experiments, mostly for small molecules on silicon and metals, r²SCAN+rVV10 was off by 0.38 eV on average (70% of their mean size), and too low in 16. On the same structures the error was 0.30 eV (55%) in rev-vdW-DF2, 0.28 eV (51%) in RPBE. RPBE has no dispersion term, so can put a state that dispersion binds, as it does a large adsorbed molecule, far too high. The methods' agreement is therefore also counted without it. A value “on a cluster” is a hybrid's on the slab, corrected to the named method on a cluster that is cut from it, and so isn't independent of that hybrid's."], "members": [{"member": "at a surface Ge atom", "note": "Its own record lists a doubt.", "r²SCAN+rVV10": -0.27, "CCSD(T) on a cluster": -0.33, "HSE06-D3(BJ)": -0.39, "rev-vdW-DF2": -0.24, "RPBE": 0.24, "ωB97M-V": -0.34}, {"member": "at a surface Sn atom next to Ge", "note": "Its own record lists a doubt.", "r²SCAN+rVV10": -0.27, "CCSD(T) on a cluster": -0.33, "HSE06-D3(BJ)": -0.4, "rev-vdW-DF2": -0.24, "RPBE": 0.25, "ωB97M-V": -0.34}], "agreement": {"margin": 0.03, "all methods but CCSD(T) on a cluster and RPBE": {"on_each_member's_sign": {"agree": 2, "disagree": 0}, "on_each_pair's_order": {"agree": 0, "disagree": 0, "too_close_to_tell": 1}}, "all methods": {"on_each_member's_sign": {"agree": 0, "disagree": 2}, "on_each_pair's_order": {"agree": 0, "disagree": 0, "too_close_to_tell": 1}}, "HSE06-D3(BJ) against r²SCAN+rVV10": {"on_each_member's_sign": {"agree": 2, "disagree": 0}, "on_each_pair's_order": {"agree": 0, "disagree": 0, "too_close_to_tell": 1}, "mean_difference": -0.125, "mean_absolute_difference_as_percent_of_the_mean_size": 46.3, "mean_absolute_difference_in_changes_between_members_as_percent_of_their_mean_size": null}, "rev-vdW-DF2 against r²SCAN+rVV10": {"on_each_member's_sign": {"agree": 2, "disagree": 0}, "on_each_pair's_order": {"agree": 0, "disagree": 0, "too_close_to_tell": 1}, "mean_difference": 0.03, "mean_absolute_difference_as_percent_of_the_mean_size": 11.1, "mean_absolute_difference_in_changes_between_members_as_percent_of_their_mean_size": null}, "ωB97M-V against r²SCAN+rVV10": {"on_each_member's_sign": {"agree": 2, "disagree": 0}, "on_each_pair's_order": {"agree": 0, "disagree": 0, "too_close_to_tell": 1}, "mean_difference": -0.07, "mean_absolute_difference_as_percent_of_the_mean_size": 25.9, "mean_absolute_difference_in_changes_between_members_as_percent_of_their_mean_size": null}, "CCSD(T) on a cluster against r²SCAN+rVV10": {"on_each_member's_sign": {"agree": 2, "disagree": 0}, "on_each_pair's_order": {"agree": 0, "disagree": 0, "too_close_to_tell": 1}, "mean_difference": -0.06, "mean_absolute_difference_as_percent_of_the_mean_size": 22.2, "mean_absolute_difference_in_changes_between_members_as_percent_of_their_mean_size": null}, "RPBE against r²SCAN+rVV10": {"on_each_member's_sign": {"agree": 0, "disagree": 2}, "on_each_pair's_order": {"agree": 0, "disagree": 0, "too_close_to_tell": 1}, "mean_difference": 0.515, "mean_absolute_difference_as_percent_of_the_mean_size": 190.7, "mean_absolute_difference_in_changes_between_members_as_percent_of_their_mean_size": null}}}, {"quantity": "the reaction energy, in eV", "methods_and_checks": ["Plane-wave PAW DFT on slabs in the DFT code, with no zero-point terms. A learned potential proposed the structures, r²SCAN+rVV10 converged them, and any other method is a single point on those. This sort of step hasn't been checked against measurements. Where 17 of our saddles' energies from the gas were set against experiments, mostly for small molecules on silicon and metals, r²SCAN+rVV10 was off by 0.38 eV on average (70% of their mean size), and too low in 16. On the same structures the error was 0.30 eV (55%) in rev-vdW-DF2, 0.28 eV (51%) in RPBE. RPBE has no dispersion term, so can put a state that dispersion binds, as it does a large adsorbed molecule, far too high. The methods' agreement is therefore also counted without it. A value “on a cluster” is a hybrid's on the slab, corrected to the named method on a cluster that is cut from it, and so isn't independent of that hybrid's."], "members": [{"member": "at a surface Ge atom", "note": "Its own record lists a doubt.", "r²SCAN+rVV10": -0.43, "CCSD(T) on a cluster": -0.45, "HSE06-D3(BJ)": -0.59, "rev-vdW-DF2": -0.46, "RPBE": 0.05, "ωB97M-V": -0.42}, {"member": "at a surface Sn atom next to Ge", "note": "Its own record lists a doubt.", "r²SCAN+rVV10": -0.43, "CCSD(T) on a cluster": -0.43, "HSE06-D3(BJ)": -0.58, "rev-vdW-DF2": -0.47, "RPBE": -0.05, "ωB97M-V": -0.4}], "agreement": {"margin": 0.03, "all methods but CCSD(T) on a cluster and RPBE": {"on_each_member's_sign": {"agree": 2, "disagree": 0}, "on_each_pair's_order": {"agree": 0, "disagree": 0, "too_close_to_tell": 1}}, "all methods": {"on_each_member's_sign": {"agree": 1, "disagree": 1}, "on_each_pair's_order": {"agree": 0, "disagree": 0, "too_close_to_tell": 1}}, "HSE06-D3(BJ) against r²SCAN+rVV10": {"on_each_member's_sign": {"agree": 2, "disagree": 0}, "on_each_pair's_order": {"agree": 0, "disagree": 0, "too_close_to_tell": 1}, "mean_difference": -0.155, "mean_absolute_difference_as_percent_of_the_mean_size": 36.0, "mean_absolute_difference_in_changes_between_members_as_percent_of_their_mean_size": null}, "rev-vdW-DF2 against r²SCAN+rVV10": {"on_each_member's_sign": {"agree": 2, "disagree": 0}, "on_each_pair's_order": {"agree": 0, "disagree": 0, "too_close_to_tell": 1}, "mean_difference": -0.035, "mean_absolute_difference_as_percent_of_the_mean_size": 8.1, "mean_absolute_difference_in_changes_between_members_as_percent_of_their_mean_size": null}, "ωB97M-V against r²SCAN+rVV10": {"on_each_member's_sign": {"agree": 2, "disagree": 0}, "on_each_pair's_order": {"agree": 0, "disagree": 0, "too_close_to_tell": 1}, "mean_difference": 0.02, "mean_absolute_difference_as_percent_of_the_mean_size": 4.7, "mean_absolute_difference_in_changes_between_members_as_percent_of_their_mean_size": null}, "CCSD(T) on a cluster against r²SCAN+rVV10": {"on_each_member's_sign": {"agree": 2, "disagree": 0}, "on_each_pair's_order": {"agree": 0, "disagree": 0, "too_close_to_tell": 1}, "mean_difference": -0.01, "mean_absolute_difference_as_percent_of_the_mean_size": 2.3, "mean_absolute_difference_in_changes_between_members_as_percent_of_their_mean_size": null}, "RPBE against r²SCAN+rVV10": {"on_each_member's_sign": {"agree": 1, "disagree": 1}, "on_each_pair's_order": {"agree": 0, "disagree": 0, "too_close_to_tell": 1}, "mean_difference": 0.43, "mean_absolute_difference_as_percent_of_the_mean_size": 100.0, "mean_absolute_difference_in_changes_between_members_as_percent_of_their_mean_size": null}}}]}